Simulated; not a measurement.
{"film": "amorphous In–Ga–Zn oxide (In:Ga:Zn = 10:1:1)", "defect": "an oxygen vacancy", "method": "Plane-wave PAW DFT in VASP 6.6.1, with the potentials In_d, Ga_d_GW, Zn, O and H, at 450 eV, in a periodic amorphous cell of about 72 metal atoms, made self-consistent at the one k-point (¼, ¼, ¼). Each run begins with a rough one in PBEsol, which in a charged cell gives a BRMIX warning, as it starts from neutral atoms. Every run is a single point at a structure that r²SCAN relaxed in our DFT code, in a cell that a learned potential had quenched. A defect's structure is a minimum from a search about one site. It needn't be the lowest there, nor its charge the stable one. The cell has one defect for about 100 O, and a uniform background cancels any charge. Its O are matched to the perfect film's by the least movement, which also names any vacant site, and a distance from the defect is from the nearest of that site and its H. r²SCAN and LAK are meta-GGAs, and HSE06 is a screened hybrid. A quadrupole coupling, as NMR sees it, is C_Q = eQV_zz/h, where V_zz is the largest principal value in size of the electric field gradient at the nucleus, with the atoms at rest and no spin. η is that tensor's asymmetry, from 0 to 1, and near 1 the sign of C_Q means little. Q is 2.85783 for ²H, −25.58 for ¹⁷O, 772 for ¹¹⁵In, 107 for ⁷¹Ga and 122 for ⁶⁷Zn, in mb (Pyykkö, Mol. Phys. 116, 1328, 2018), the last good to 8%. The cores are frozen, so their polarisation is left out. The atoms described are any H, any hydroxyl's O, the nearest metal to any H on metal and, where electrons are trapped, the nearby metal or pair of metals whose spheres gain most s electrons in r²SCAN. Beside an H, those must also match the metals that hold the electrons in our DFT code. If that leaves no O or no metal, the most changed one is added, which is that within 4 Å whose 1s level the defect moves most, up or down. In, Ga and Zn count as bonded to O within 2.65, 2.35 and 2.5 Å, and to H within 2.45, 2.2 and 2.25, and H to O within 1.3.", "film's_making": "The film is modelled by 7 cubic, periodic and stoichiometric cells of 177 atoms, with no surface and no hydrogen of their own. A learned potential cooled each from a melt, at 30 K/ps from 1,900 to 700 K, at no pressure. Most compositions were cooled more slowly, but those like this one then tend to crystallise. 1 more of this film's cells was dropped for beginning to crystallise. r²SCAN relaxed the cells to zero pressure, though a cube keeps a shear stress of about 1 GPa, and aged them: it put a vacancy (neutral, and +2) or a proton at each O, or a hydride beside each metal atom, relaxed, undid that and relaxed again, and kept any form that was over 0.04 eV lower with no O–O or metal–metal bond. A wider search can still find lower ones. A sputtered or ALD film isn't made so, and its structure may differ.", "known_errors": "Against PySCF's r²SCAN with all electrons in 11 small molecules, the gradients at In, Ga and Zn were on average 10 to 12% too small with the usual potentials, and 2 to 4% with semicore ones, which free the next s and p shells. With either they were about 4% too small at O, and 3% too large at H. In four cells of amorphous InGaZnO₄, semicore potentials raised In's by 10%, Ga's by 9% and Zn's by 4%. No value here is corrected for that. In five defects' cells with the usual potentials, a cutoff of 600 eV or four k-points moved an element's in r²SCAN by under 1% on average. No larger cell was tried, and no second code has repeated a film.", "lab_check": "Against seven measured couplings of Zn, Ga and O in crystalline oxides and hydroxides, r²SCAN's median miss was 20%, which misses our bar of 15%, LAK's 20% and HSE06's 18%. r²SCAN's were 20 to 26% too small at three Ga, 43% at the one Zn, and up to 17% too large at three O. With semicore potentials, which we tried afterwards, its median miss was 18%. We found none at In or H, or in a film.", "series": "Quadrupole couplings: oxygen vacancies in amorphous In–Ga–Zn oxide (In:Ga:Zn = 10:1:1)", "cell": {"name": "cell 6, site 133", "atoms_with_no_defect": "In60 Ga6 Zn6 O105", "side_Å": 13.31, "film's_density_g/cm³": 6.57}, "charge": "+2", "metals_about_the_vacant_site_in_the_perfect_film": "In4", "atoms_within_4_Å_of_the_defect_or_described_below,_by_their_numbers_in_this_cell,_xyz_in_Å": "the vacant site: 0.00 0.00 0.00; In 25: -1.16 -0.62 1.86; In 7: 1.66 1.84 -0.15; O 132: 0.86 -1.30 1.96; In 2: 1.83 -1.74 -0.19; O 112: 2.44 0.08 -1.01; O 98: 0.31 -2.23 -1.50; O 124: 0.57 1.90 -2.00; O 157: -0.61 1.26 2.54; O 134: -2.06 1.95 -1.00; O 114: -2.10 -2.07 0.75; In 53: -1.64 0.66 -2.49; O 74: 2.28 1.47 1.81; O 75: -2.57 -1.07 -1.73; O 73: 0.40 3.44 0.43; In 34: -1.54 -3.07 -1.08; O 159: -0.18 -0.13 -3.65; In 8: 1.40 0.51 3.41; In 32: -0.67 3.54 -1.38; In 54: 1.78 0.84 -3.47", "nuclei": [{"nucleus": "¹⁷O of atom 132", "is": "the most changed O within 4 Å", "neighbours_(and_how_many_O_each_metal_has)": "In at 2.13 Å (4 O), In at 2.21 Å (5 O), In at 2.38 Å (6 O), In at 2.40 Å (5 O)", "from_the_defect_Å": 2.5, "in_the_perfect_film": "In at 2.09 Å (5 O), In at 2.13 Å (5 O), In at 2.22 Å (6 O), In at 2.60 Å (6 O)", "moved_from_there_Å": 0.32, "in_the_perfect_film_in_r²SCAN": {"C_Q_MHz": -2.21, "η": 0.59}, "C_Q_MHz": {"r²SCAN": -1.45, "LAK": -1.36, "HSE06": -1.48}, "η": {"r²SCAN": 0.91, "LAK": 0.87, "HSE06": 0.96}}, {"nucleus": "¹¹⁵In of atom 25", "is": "the most changed metal within 4 Å", "neighbours": "O at 2.05, 2.07, 2.08 and 2.13 Å; nearest metal In at 3.19 Å", "from_the_defect_Å": 2.28, "in_the_perfect_film": "O at 2.11, 2.13, 2.13, 2.13 and 2.17 Å; nearest metal In at 3.17 Å", "moved_from_there_Å": 0.17, "in_the_perfect_film_in_r²SCAN": {"C_Q_MHz": 251, "η": 0.25}, "C_Q_MHz": {"r²SCAN": 298, "LAK": 291, "HSE06": 316}, "η": {"r²SCAN": 0.96, "LAK": 0.97, "HSE06": 0.99}}], "other_atoms_within_4_Å": {"columns": "the atom (and its neighbours), its distance from the defect in Å, C_Q in MHz in the perfect film in r²SCAN, the same here in r²SCAN, LAK and HSE06, and η here in r²SCAN", "rows": ["In 7 (5 O, was 6 O) 2.48 262 366 361 386 0.04", "In 2 (5 O, was 6 O) 2.53 -199 202 201 -214 0.99", "O 112 (In3, was In4) 2.64 -3.31 -3.84 -3.63 -4.05 0.93", "O 98 (In3) 2.70 4.21 4.99 4.55 5.33 0.13", "O 124 (In4) 2.82 -2.73 3.38 3.03 3.64 0.49", "O 157 (In4) 2.90 -2.01 -4.30 -4.15 -4.42 0.34", "O 134 (In2Ga) 3.01 4.86 4.18 3.74 4.47 0.76", "O 114 (In3) 3.04 4.38 4.60 4.25 4.90 0.84", "In 53 (5 O) 3.06 -196 -333 -330 -351 0.29", "O 74 (In3) 3.26 4.86 5.27 4.79 5.61 0.45", "O 75 (In3Ga) 3.28 3.35 3.40 3.23 3.50 0.77", "O 73 (In3Zn) 3.49 -1.19 -1.75 -1.67 -1.84 0.77", "In 34 (6 O) 3.60 -143 -190 -189 -201 0.28", "O 159 (In4) 3.66 -1.37 -1.43 -1.25 -1.57 0.38", "In 8 (6 O) 3.72 -211 291 288 307 0.95", "In 32 (6 O) 3.85 87 94 93 99 0.62", "In 54 (5 O, was 6 O) 3.99 256 312 308 328 0.38"]}, "run_times": ["r²SCAN ground state, with core levels and field gradients, in VASP, 2 runs (176 to 177 atoms): 459 to 793 s each on 16 vCPUs (AMD EPYC).", "LAK ground state, with core levels and field gradients, in VASP (176 atoms): 914 s on 16 vCPUs (AMD EPYC).", "HSE06 ground state, with core levels and field gradients, in VASP (176 atoms): 3,074 s on 16 vCPUs (AMD EPYC)."]}